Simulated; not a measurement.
{"title": "I• taking H from (*Si)₂(*SiH)SiH, on Si(100)-(2×1), with one H on each dimer atom", "sort": "abstraction by a radical", "process": "chemical etching, by neutral molecules or atoms in a vacuum, with no ions, light or solvent", "equation": "(*Si)₂(*SiH)SiH + I(g) → (*Si)₂(*SiH)Si• + HI(g)", "notation": "A star marks an atom that is bound to the rest of the solid, a dot a dangling bond, and (g) one molecule or atom in the gas.", "surface": "Si(100)-(2×1), with one H on each dimer atom.", "molecules": ["I, iodine atom"], "series": [{"series": "A radical takes an atom from the surface (the surface: Si(100)-(2×1), with one H on each dimer atom; the site: 1; the bond: to H; the atom's end groups: H; the atom's bonds to the solid: 3)", "what_changes": "the etchant", "here": "I"}, {"series": "A radical takes an atom from the surface (the etchant: I; the atom's end groups: H; the atom's bonds to the solid: 3; the kind of bond: an end group's)", "what_changes": "the surface and its site", "here": "Si(100)-(2×1), with one H on each dimer atom; site 1; (*Si)₂(*SiH)SiH; bond to H"}], "method": {"slab": "The slab was cut from the bulk crystal, with 7 atomic layers and an H-capped back. The lowest 2 layers and their H are held. For this record DFT relaxed all but the 32 held atoms of the slab's 80 (Si₅₆H₂₄), in a periodic cell of 10.87 by 10.87 Å at 90° (1.18 nm²) that is 25 Å high. The cell's sides and the held atoms' places were set beforehand, with our DFT code, another plane-wave PAW code.", "dft": "Plane-wave PAW DFT in VASP 6.6.1, with a cutoff of 500 eV, a 2×2 mesh of k-points shifted from Γ by 0.5 and 0.5 of a step, Gaussian smearing of 0.01 eV and a dipole correction. Each gas is one molecule in a box, at the same cutoff. The PAW datasets are VASP's H_GW, I and Si, whose projectors are applied in real space on slabs. Structures were converged on r²SCAN+rVV10's own forces, to 0.03 eV/Å unless a doubt says otherwise, by our optimiser, in which a learned potential only chooses the next point. Each energy is then a single point from a fresh start, with its total moment held at a whole number. Where a closed shell on a slab had orbitals that polarise easily, or a narrow gap, a start with opposed moments was tried too, and a triplet if that won, if the gap was narrow or, in r²SCAN+rVV10, if one atom had filled and empty levels close together. A molecule with a small gap was tried at other total moments. Other methods began from r²SCAN+rVV10's moments, and on a slab kept an open shell's total. The lowest state is given, and that search can miss a lower one. The values in HSE06-D3(BJ), rev-vdW-DF2 and RPBE are such single points on r²SCAN+rVV10's structures, and not those methods' own minima or saddles. RPBE has no dispersion term, so can put a state that dispersion binds, as it does a large adsorbed molecule, far too high. Short launches in RPBE start each run, seed its spins, and print the charges of r²SCAN+rVV10's orbitals, which they then hold still. Their energies and forces, of which VASP can warn, aren't used. HSE06's exact exchange is on VASP's coarser grid (PRECFOCK = Fast), which by an estimate puts about 1% of such cases off by 0.02 to 0.05 eV, or over 10% of a small value.", "search": "Paths were searched with the potential PET-MAD (PET-MAD-S 1.6, learned from r²SCAN without spin), with D3(BJ) added. From 1 choice of reacting atoms it relaxed 80 poses with the bonds half made, tried to climb from 2 of them to saddles, and drove the bonds from 10 other starts, and found 10 paths, repeats included. One of the lowest paths was then tried in DFT. Each saddle has a negative curvature in DFT, and was followed down on both sides. A lower path, or another reaction altogether, may exist. Any barrier between the gas and the path's start wasn't searched for in DFT. Beside those counts, a second search from 22 new starts, with another learned potential, offered DFT no further path. The lowest product was also sought by a second search, from new starts.", "zero_point_terms": "They are harmonic, from the vibrations of 7 atoms at and around the reacting bonds, with all the others held. DFT's are from central differences of 0.03 Å, which soften the turning of an X–H, so that a free H₂'s or HF's reads up to about 200i cm⁻¹. "}, "known_errors": ["For five abstractions of H from silanes and germane by H or Br atoms in the gas, whose measured activation energies are 0.03 to 0.22 eV, r²SCAN+rVV10 and HSE06-D3(BJ) gave no barrier, and CCSD(T) on r²SCAN+rVV10's paths was 67% too low, so all missed our mark. These checks, and any counts of repeated searches, are from calculations in our DFT code, another code. The quickest 26 of 28 steps that were searched afresh in both codes had the same sort of outcome, though in one a search found only a part of the path. Their r²SCAN+rVV10 barriers and other energies differed by a mean 0.018 eV (under 2%), and by at most 0.05 eV but for two reaction energies (0.13 and 0.28 eV), whose searches probably found different products. The other 2 weren't compared.", "In a random 44 steps with a whole barrier, a harder search from another seed moved that by a mean 0.04 eV (3%), and lowered no highest saddle by over 0.05 eV, but in two it found only a barrier 0.3 or 0.5 eV (5 or 48%) higher. Of eight with a partial or stray path, it lowered one by 1.05 eV (75% of those barriers' mean). Of 11 with no barrier, it gave a saddle in one. ", "Energies are electronic ones, extrapolated to no smearing, with no zero-point, thermal or entropy terms and no spin–orbit coupling. They hold for this slab and coverage, and the slab's size wasn't varied for this case."], "doubts": ["Semilocal DFT spreads an unpaired electron too widely, which usually lowers a radical's barriers, and can remove them.", "Spin–orbit coupling is left out. It lowers a free halogen atom more than a bound one, so energies from the gas are too low, slightly for Cl and most for I.", "This is the flat monohydride, whereas a wafer that was last cleaned in HF is rougher and richer in H.", "Some of these results are doubtful; see the notes after them."], "reacting_bonds": {"mechanism_searched": "The radical takes H from Si, and leaves with it.", "site_and_mechanism": "directly", "bonds_to_form": ["I81–H73"], "bonds_to_break": ["Si49–H73"]}, "outcome": "One saddle was found on the path. After that the new bonds are made, but what leaves had to be dragged off, and fell back when it was let go, so the path's end is no minimum. The path's end lies 0.42 eV above the saddle, so the whole step needs more than its barrier. The step's largest rise is from the path's start to the products apart.", "values": [{"quantity": "barrier, for a part of the step", "definition": "The energy of the saddle less that of the path's start.", "eV": {"r²SCAN+rVV10": 0.07, "HSE06-D3(BJ)": -0.04, "rev-vdW-DF2": 0.19, "RPBE": 0.07}, "agreement": "The slab's 3 methods with dispersion disagree on the sign, and span 0.23 eV.", "zero_point_term_to_add_eV": {"r²SCAN+rVV10": -0.04}}, {"quantity": "saddle's energy from the gas, for a part of the step", "definition": "The energy of the saddle less that of the reactants apart. It's negative where the saddle lies below the gas's level.", "eV": {"r²SCAN+rVV10": -0.47, "HSE06-D3(BJ)": -0.55, "rev-vdW-DF2": -0.62, "RPBE": -0.01}, "agreement": "The slab's 3 methods with dispersion agree on the sign, and span 0.15 eV, or 32% of r²SCAN+rVV10's value.", "zero_point_term_to_add_eV": {"r²SCAN+rVV10": -0.03}}, {"quantity": "largest rise", "definition": "Each method's own largest rise from one state to a later one, between the reactants and the products, among the states that it calculated. In r²SCAN+rVV10 it's from the path's start to the products apart.", "eV": {"r²SCAN+rVV10": 0.62, "HSE06-D3(BJ)": 0.6, "rev-vdW-DF2": 0.84, "RPBE": 0.11}, "agreement": "The slab's 3 methods with dispersion span 0.24 eV, or 39% of r²SCAN+rVV10's value.", "zero_point_term_to_add_eV": {"r²SCAN+rVV10": -0.07}}, {"quantity": "adsorption energy", "definition": "The energy of the path's start less that of the reactants apart. It's negative where the gas binds, before it reacts. Only places near the reacting sites were searched.", "eV": {"r²SCAN+rVV10": -0.53, "HSE06-D3(BJ)": -0.51, "rev-vdW-DF2": -0.81, "RPBE": -0.08}, "agreement": "The slab's 3 methods with dispersion agree on the sign, and span 0.30 eV, or 57% of r²SCAN+rVV10's value. RPBE, without dispersion, has the same sign as r²SCAN+rVV10.", "zero_point_term_to_add_eV": {"r²SCAN+rVV10": 0.0}}, {"quantity": "reaction energy", "definition": "The energy of the products apart less that of the reactants apart. It's negative where the step releases energy. The surface after was relaxed from this path's end, and may not be in its lowest form.", "eV": {"r²SCAN+rVV10": 0.08, "HSE06-D3(BJ)": 0.04, "rev-vdW-DF2": 0.03, "RPBE": 0.03}, "agreement": "The slab's 3 methods with dispersion agree on the sign, and span 0.05 eV.", "zero_point_term_to_add_eV": {"r²SCAN+rVV10": -0.07}}], "notes": ["Where two minima follow each other on the path, the saddle between them wasn't located. They can differ in conformation or in bonding.", "A separate search over sites and conformers found no product of this equation alone that lies more than 0.05 eV below this path's.", "No rate is given, since the barrier or the vibrations that were calculated don't support one.", "HSE06-D3(BJ)'s values, and any that build on them, are less sure for the path's start and the saddle, where r²SCAN+rVV10's gap is under 0.3 eV, since exact exchange on so few k-points can open a false gap."], "states": {"about": "All of these are r²SCAN+rVV10's, unless a key names another method. An atom's number is its place in the cell, and a bonded neighbour is any atom within about 1.3 times the sum of the covalent radii, which at a saddle can be a mere contact. Energies count from the surface before the step, with any arriving gas far away. An imaginary wavenumber is from DFT's curvature along a direction that the optimiser's model gave, so its size is roughly a lower limit. Stiff vibrations are the harmonic ones above 1300 cm⁻¹, of the atoms around the reacting bonds alone. An atom's moment is that within its Voronoi cell. A slab's gap and edges are those of the whole thin slab at its k-points, surface states and underside included, so they aren't the material's own. Those points omit Γ, so they can overstate even the slab's gap, and serve only to compare states. Where a molecule has no bound empty level, its LUMO is a state of its box. The dipole is the whole cell's, and is positive where its positive end is on top. Bader's charges are left out where their basins were doubtful, and on a slab with covalent bonds between like atoms, where their signs can mislead. Hirshfeld's are on another scale, and are usually several times smaller. ", "in_order": [{"state": "the surface before the step", "is": "a minimum", "lengths_Å": {"Si49–H73": 1.49}, "stiff_vibrations_per_cm": [2152, 2159], "bonded_neighbours_Å": {"Si49": "H73 1.49, Si41 2.35, Si48 2.36, Si52 2.41", "H73": "Si49 1.49"}, "hirshfeld_charges_e": {"Si49": 0.07, "H73": -0.07}, "gap_eV": {"r²SCAN+rVV10": 1.69, "HSE06-D3(BJ)": 2.12}, "band_edges_from_the_vacuum_eV": {"r²SCAN+rVV10": {"highest_filled": -5.26, "lowest_empty": -3.56}, "HSE06-D3(BJ)": {"highest_filled": -5.5, "lowest_empty": -3.38}}, "dipole_e_Å": 0.04}, {"state": "the arriving gas", "is": "an atom of I", "bonded_neighbours_Å": {"I81": "none"}, "hirshfeld_charges_e": {"I81": 0.0}, "moments_muB": {"molecule": 1.0, "I81": 1.0}}, {"state": "the path's start", "is": "a minimum", "energy_eV": -0.53, "lengths_Å": {"I81–H73": 3.1, "Si49–H73": 1.48}, "stiff_vibrations_per_cm": [2163, 2195], "bonded_neighbours_Å": {"Si49": "H73 1.48, Si41 2.37, Si48 2.37, Si52 2.39", "H73": "Si49 1.48", "I81": "none"}, "hirshfeld_charges_e": {"Si49": 0.07, "H73": -0.07, "I81": -0.1}, "moments_muB": {"cell": 1.0, "I81": 0.26}, "gap_eV": {"r²SCAN+rVV10": 0.07, "HSE06-D3(BJ)": 0.08}, "dipole_e_Å": -0.33}, {"state": "the saddle", "is": "a saddle", "energy_eV": -0.47, "lengths_Å": {"I81–H73": 2.4, "Si49–H73": 1.52}, "angles_deg": {"Si49–H73–I81": 116}, "stiff_vibrations_per_cm": [1896, 2164], "bonded_neighbours_Å": {"Si49": "H73 1.52, Si48 2.35, Si41 2.36, Si52 2.41", "H73": "Si49 1.52", "I81": "none"}, "hirshfeld_charges_e": {"Si49": 0.07, "H73": -0.06, "I81": -0.02}, "moments_muB": {"cell": 1.0, "I81": 0.57, "H73": 0.11}, "gap_eV": {"r²SCAN+rVV10": 0.21, "HSE06-D3(BJ)": 0.55}, "dipole_e_Å": -0.21}, {"state": "intermediate 1", "is": "a minimum", "energy_eV": -0.49, "lengths_Å": {"I81–H73": 2.07, "Si49–H73": 1.59}}, {"state": "the path's end", "is": "no minimum, but the point to which the atoms were dragged", "energy_eV": -0.05, "lengths_Å": {"I81–H73": 1.62, "Si49–H73": 3.22}}, {"state": "the surface after the step", "is": "a minimum", "stiff_vibrations_per_cm": [2159], "bonded_neighbours_Å": {"Si49": "Si41 2.34, Si48 2.34, Si52 2.40"}, "hirshfeld_charges_e": {"Si49": 0.02}, "moments_muB": {"cell": 1.0, "Si49": 0.67}, "gap_eV": {"r²SCAN+rVV10": 1.13, "HSE06-D3(BJ)": 1.47}, "band_edges_from_the_vacuum_eV": {"r²SCAN+rVV10": {"highest_filled": -5.11, "lowest_empty": -3.98}, "HSE06-D3(BJ)": {"highest_filled": -5.3, "lowest_empty": -3.83}}, "dipole_e_Å": 0.03}, {"state": "the leaving gas", "is": "a molecule of HI", "lengths_Å": {"I81–H73": 1.61}, "stiff_vibrations_per_cm": [2342], "bonded_neighbours_Å": {"H73": "I81 1.61", "I81": "H73 1.61"}, "hirshfeld_charges_e": {"H73": 0.04, "I81": -0.04}, "homo_lumo_gap_eV": {"r²SCAN+rVV10": 5.61, "HSE06-D3(BJ)": 6.2}}]}, "structures": {"about": "Positions in Å of the reacting groups and the atoms that hold them, with the vacuum along +z. The minima and saddles are r²SCAN+rVV10's. The slab is periodic in its plane, so two bonded atoms may be printed a cell apart.", "the path's start": "Si41 4.14 6.73 13.86; Si48 1.45 4.01 13.70; Si49 3.25 4.85 14.99; Si52 4.97 3.17 14.92; H73 2.86 5.04 16.41; I81 2.73 8.14 16.40", "the saddle": "Si41 4.16 6.71 13.74; Si48 1.42 4.00 13.72; Si49 3.26 4.87 14.90; Si52 4.98 3.18 14.91; H73 2.93 5.10 16.37; I81 2.44 7.37 16.98", "the surface after the step": "Si41 4.15 6.73 13.72; Si48 1.42 4.00 13.72; Si49 3.24 4.91 14.89; Si52 4.93 3.22 14.94"}, "notes_on_the_results": {"doubts": ["Off the path, the search met a minimum at -0.58 eV in r²SCAN+rVV10, in which bonds have already changed (Si56–I81 formed). So there may be an easier way, and no value counts from it.", "In the path's start the gas has no covalent bond to the surface, but has taken 0.4 of an electron from it by Bader's charges, and the gap is only 0.07 eV. Semilocal DFT favours such a transfer, so that state is probably too low."]}, "run_times": ["search for the step's paths with the learned potential PET-MAD and D3(BJ) (81 atoms): 500 s on 16 vCPUs (AMD EPYC).", "starts for a second search with the learned potential PET-MAD and D3(BJ) (81 atoms): 122 s on 8 vCPUs (AMD EPYC).", "searches for saddles and their ends with a learned potential, and not DFT (81 atoms): 17 s on one shared H100.", "r²SCAN+rVV10 relaxation in VASP, with the learned potential PET-MAD choosing the steps (80 atoms): 455 s on 16 vCPUs (AMD EPYC).", "r²SCAN+rVV10 single point in VASP, after a rough start in RPBE, 12 runs (79 to 81 atoms): 311 to 1,123 s each on 32 vCPUs (AMD EPYC, Intel Xeon).", "r²SCAN+rVV10 relaxation of a molecule in VASP, with the learned potential PET-MAD choosing the steps, 2 runs (1 to 2 atoms): 91 to 92 s each on 8 vCPUs (AMD EPYC).", "r²SCAN+rVV10 single point of a molecule in VASP, after a rough start in RPBE, 2 runs (1 to 2 atoms): 120 to 410 s each on 8 vCPUs (AMD EPYC).", "r²SCAN+rVV10 search for saddles and their ends in VASP, with the learned potential PET-MAD choosing the steps (81 atoms): 21,041 s on 32 vCPUs (AMD EPYC).", "r²SCAN+rVV10 relaxation in VASP, with the learned potential PET-MAD choosing the steps, 7 runs (79 to 81 atoms): 469 to 12,519 s each on 32 vCPUs (AMD EPYC, Intel Xeon).", "search for the lowest product with the learned potential PET-MAD and D3(BJ) (81 atoms): 47 s on 16 vCPUs (Intel Xeon).", "first guesses at the step's saddles with the learned potential PET-MAD and D3(BJ) (81 atoms): 207 s on 16 vCPUs (AMD EPYC).", "relaxations with a learned potential, and not DFT (79 atoms): 6 s on one shared H100.", "checks of the proposed structures with the learned potential PET-MAD and D3(BJ) (81 atoms): 17 s on 8 vCPUs (AMD EPYC).", "rev-vdW-DF2 single point of a molecule in VASP, after a rough start in RPBE, 2 runs (1 to 2 atoms): 38 to 134 s each on 8 vCPUs (AMD EPYC, Intel Xeon).", "RPBE single point of a molecule in VASP, after a rough start in RPBE, 2 runs (1 to 2 atoms): 19 to 80 s each on 8 vCPUs (Intel Xeon).", "HSE06-D3(BJ) single point of a molecule in VASP, after a rough start in RPBE, 2 runs (1 to 2 atoms): 19 to 127 s each on 8 vCPUs (AMD EPYC, Intel Xeon).", "rev-vdW-DF2 single point in VASP, after a rough start in RPBE, 5 runs (79 to 81 atoms): 241 to 683 s each on 16 vCPUs (AMD EPYC).", "RPBE single point in VASP, after a rough start in RPBE, 5 runs (79 to 81 atoms): 133 to 425 s each on 16 vCPUs (AMD EPYC, Intel Xeon).", "HSE06-D3(BJ) single point in VASP, after a rough start in RPBE, 5 runs (79 to 81 atoms): 736 to 4,932 s each on 32 vCPUs (AMD EPYC).", "r²SCAN+rVV10 force constants by finite differences in VASP, 5 runs (79 to 81 atoms): 2,264 to 5,915 s each on 32 vCPUs (AMD EPYC, Intel Xeon).", "r²SCAN+rVV10 force constants by finite differences in VASP, 2 runs (1 to 2 atoms): 290 to 398 s each on 8 vCPUs (Intel Xeon)."]}